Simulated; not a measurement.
{"formula": "Ir4Sn3Ge", "space_group": "Pm", "property": "optical response and colour of a metal", "method": {"name": "r²SCAN", "program": "dft", "known_error": "In our tests on 21 metals, its reflectance near 633 nm missed the measured one by 4 percentage points in the median, but by 19 to 28 in copper, TiN and AuAl₂, and in an earlier test by 38 in VN."}, "notes": ["The spectrum is that of independent particles, without local fields or spin–orbit coupling. The free electrons' damping isn't calculated, but taken as 0.1 eV. The transitions between bands are smeared by 0.1 eV, and their lifetimes, which would smooth peaks and dips, are left out.", "A reflectance is a flat surface's at normal incidence, and the colour is that of its mirror reflection in daylight. They and ε are means over polarisations. The film is free-standing and has that mean ε, and the sunlight is AM1.5G. The sphere is far smaller than the wavelength, and a value for a range is a mean over photon energy.", "The lowest plasmon is taken as the first energy at which ε₁ rises through zero with an ε₂ under 2, or under 5 if that zero is sharp. The strongest peak of energy loss can lie far higher. Over 8 eV ε₁ often grazes zero, so the plasmon can be many eV wide, and another zero could have counted. Its energy hasn't been tested against measurement."], "values": {"unscreened_plasma_energy_of_free_electrons_eV": 5.51, "least_unscreened_plasma_energy_over_polarisations_eV": 4.08, "polarisation_of_plasmon_and_onset": "in the direction in which the crystal conducts best", "lowest_plasmon_eV": 18.11, "interband_onset_eV": null, "reflectance_percent": {"450 nm": 49, "550 nm": 52, "633 nm": 54, "650 nm": 55}, "permittivity_at_633_nm": {"ε1": -2.8, "ε2": 18}, "interband_ε2": {"0.5 eV": 28, "0.75 eV": 22, "1 eV": 25, "1.25 eV": 23, "1.5 eV": 22, "2 eV": 17, "3 eV": 9.2, "5 eV": 11}, "plasmonic_quality_−ε1/ε2_at_633_nm": 0.16, "colour_CIELAB": {"L*": 77, "a*": 0, "b*": 3, "C*": 3}, "sunlight_absorbed_by_an_opaque_piece_percent": 42, "daylight_through_a_10_nm_film_percent": 28, "width_of_hyperbolic_range_eV": 0.0, "absorption_of_a_small_sphere_in_water_um2_per_um3": {"400 to 700 nm": 17, "700 to 1350 nm": 6.0}, "mean_interband_ε2_from_800_to_2500_nm": 23}, "structure": {"cell": {"a": 5.661, "b": 3.915, "c": 6.668, "beta": 90.14}, "sites": [["Ir", "1a", 0, 0, 0], ["Ir", "1a", 0.4835, 0, 0.9683], ["Ir", "1b", 0.0057, 0.5, 0.4947], ["Ir", "1b", 0.4862, 0.5, 0.5374], ["Sn", "1a", 0.2718, 0, 0.3293], ["Sn", "1a", 0.7689, 0, 0.6568], ["Sn", "1b", 0.722, 0.5, 0.1675], ["Ge", "1b", 0.2185, 0.5, 0.8409]], "relaxed_in": "r²SCAN", "starting_structure": "a calculated one from the Open Quantum Materials Database"}, "ground_state": {"method": "r²SCAN", "program": "dft", "energy_above_hull_meV_per_atom": 45, "magnetic_order": "none"}, "notes_on_the_results": {"notes": ["The free electrons' plasma energy is 5.51 eV (6.3 along b, 5.9 along c and 4.1 along a). The plasmon is given for light polarised in the direction in which the crystal conducts best. That polarisation's ε₁ first rises through zero at 3.68 eV, but with an ε₂ of 6.8 that is too damped to count as a plasmon. The lowest zero that is sharp, or has little loss, is the plasmon at 18.11 eV.", "Up to 8 eV, the mean ε₂ of the transitions between bands has a local peak of 13 at 5.6 eV. For light polarised in the direction in which the crystal conducts best, the ε₂ of the transitions between bands is already over 1 at 0.3 eV, the lowest energy that is looked at, so no onset is given. A clear window, in which it stays under 1 just above the plasmon, is looked for only where the plasmon lies under 5 eV.", "At 633 nm, by axis, ε is −8.5 + 19i along b, −2.7 + 24i at 12° from c and 2.8 + 11i at 12° from a. Depending on the polarisation, the reflectance runs from 40 to 63%, a contrast of 23 points.", "Between 0.5 and 5 eV, a small sphere of it in water absorbs with its most prominent peak at 3.53 eV, where its cross-section for each volume is 36 μm² per μm³ and ε is −0.76 + 7.1i for the polarisation that absorbs most. The sphere's plasmon needs ε₁ near −3.5 and a small ε₂.", "From 0.96 eV to 3.67 eV, ε₁ is negative for one polarisation and positive for another, and that is the widest of several such stretches. But to count as hyperbolic it has to be larger in size than ε₂ in both, and no such range is 0.05 eV wide. Within that stretch it comes nearest at 2.64 eV, where ε is −6.6 + 13i along c and 6.3 + 8.6i along a."]}, "run_times": {"this_property": ["r²SCAN single point with independent-particle optics (8 atoms, 400 k-points, 200-point k-mesh for the optics, 128 bands, k·p interpolation between the k-points): 1.8 min on 4 vCPUs (AMD EPYC)."]}}